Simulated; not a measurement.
{"formula": "KFe2(PO4)2", "space_group": "P2_1/c", "property": "relaxed structure and formation energy", "method": {"name": "r²SCAN+U (U = 2.5 eV on Fe)", "program": "dft", "known_error": "On oxides and halides with a U in our tests, it missed measured formation enthalpies by 0.03 eV per atom and volumes by 1% on average. Its competing phases and elements may have used any of our builds. Put on one zero, their energies agreed within 0.13 meV per atom in nine of ten, but about one magnetic run in fifty ended in another state."}, "notes": ["A learned potential took the relaxation's first steps, and DFT finished it. No distortion of lower symmetry was looked for, except any that an order of spins or orbitals brings, so the crystal may be unstable against one.", "The hull is built from a list of measured and predicted phases of these elements, in the same method. Most of those were relaxed by a learned potential and then loosely by DFT, which in a few left the potential's cell as it was.", "The energies of the metals with a U, and of O₂, F₂ and Cl₂, each have a shift that is fitted to measured formation enthalpies.", "A label such as Fe1 counts that element's sites, in the structure's order.", "The formation energy is relative to bcc K, Fe's fitted energy, black P (measured enthalpies usually start from red P or else from white P, which lies higher) and O₂'s fitted energy.", "Our list of phases has no other structure of this formula, so none was compared.", "In our tests on oxides, the gap in r²SCAN with a U missed measured ones by 0.5 eV on average, and was about as often too wide as too narrow.", "r²SCAN+U can choose the wrong magnetic order, or give one to a crystal that really has none."], "caution": "Some of these results are doubtful; see the notes after them.", "values": {"formation_energy_eV_per_atom": -2.292, "energy_above_hull_meV_per_atom": 0, "band_gap_eV": 1.2, "gap_is_direct": true, "least_direct_gap_eV": 1.2, "density_g_per_cm3": 3.45, "volume_Å3_per_atom": 12.63, "magnetic_order": "antiferromagnetic", "kind_of_order_is_decided_in_this_method": true, "net_moment_μB_per_formula_unit": 0.0, "dimensions_of_bonding": 3, "is_polar": false, "nearest_neighbours_Å": {"P–O": 1.52, "Fe–O": 1.95, "K–O": 2.8}, "neighbours": {"K": "10 O at 2.80 to 3.31 Å [2 more O at 3.64 to 3.69 Å]", "Fe1": "6 O at 1.96 to 2.13 Å [FeO₆ octahedron, angles 84 to 94°]", "Fe2": "5 O at 1.95 to 2.21 Å", "P1 and P2": "4 O at 1.52 to 1.57 Å", "O1 and O6": "1 P at 1.53 Å, 1 Fe at 1.95 to 1.99 Å (P–O–Fe 116 to 138°) and 2 K at 2.80 to 3.07 Å", "O2": "1 P at 1.53 Å, 1 Fe at 1.96 Å (P–O–Fe 140°) and 2 K at 2.83 and 3.25 Å", "O3": "1 P at 1.53 Å, 1 Fe at 1.98 Å (P–O–Fe 143°) and 1 K at 2.87 Å", "O4 and O8": "1 P at 1.56 Å, 2 Fe at 2.04 to 2.21 Å and 1 K at 3.10 to 3.18 Å", "O5": "1 P at 1.52 Å, 1 Fe at 2.02 Å (P–O–Fe 142°) and 1 K at 3.31 Å", "O7": "1 P at 1.57 Å and 2 Fe at 2.05 and 2.10 Å"}, "shortest_distances_of_other_pairs_Å": {"Fe–Fe": 2.98, "K–Fe": 3.38, "K–P": 3.49, "K–K": 3.53}, "lowest_mixture_of_other_formulas": [{"formula": "KFe3(PO4)3", "space_group": "Ima2", "share_of_atoms": 0.731, "formation_energy_eV_per_atom": -2.279, "structure_is_by_analogy": true}, {"formula": "KFePO4", "space_group": "P2_1/c", "share_of_atoms": 0.269, "formation_energy_eV_per_atom": -2.32, "structure_is_from": "the Materials Project"}], "energy_above_that_mixture_meV_per_atom": -2}, "structure": {"cell": {"a": 7.836, "b": 10.127, "c": 9.156, "beta": 115.32}, "sites": [["K", "4e", 0.1414, 0.1419, 0.0753], ["Fe", "4e", 0.2304, 0.6217, 0.2424], ["Fe", "4e", 0.4304, 0.1196, 0.5523], ["P", "4e", 0.1154, 0.5946, 0.8497], ["P", "4e", 0.4878, 0.161, 0.8642], ["O", "4e", 0.0305, 0.507, 0.2553], ["O", "4e", 0.0914, 0.7179, 0.7464], ["O", "4e", 0.0951, 0.6284, 0.0042], ["O", "4e", 0.3142, 0.5341, 0.8935], ["O", "4e", 0.347, 0.6108, 0.4856], ["O", "4e", 0.3389, 0.2318, 0.9024], ["O", "4e", 0.3899, 0.045, 0.7433], ["O", "4e", 0.4491, 0.745, 0.2385]], "relaxed_in": "r²SCAN+U (U = 2.5 eV on Fe)", "before_relaxation": {"source": "a calculated one from the Materials Project", "space_group": "P2_1/c", "cell": {"a": 8.001, "b": 10.229, "c": 9.277, "beta": 115.54}, "sites": [["K", "4e", 0.1468, 0.1405, 0.0726], ["Fe", "4e", 0.2289, 0.6216, 0.2435], ["Fe", "4e", 0.4356, 0.1177, 0.5541], ["P", "4e", 0.114, 0.5956, 0.8523], ["P", "4e", 0.4926, 0.1604, 0.8643], ["O", "4e", 0.0317, 0.5047, 0.254], ["O", "4e", 0.0896, 0.7193, 0.7498], ["O", "4e", 0.0944, 0.629, 0.0063], ["O", "4e", 0.3102, 0.5346, 0.8961], ["O", "4e", 0.3453, 0.6097, 0.4848], ["O", "4e", 0.3471, 0.2346, 0.9007], ["O", "4e", 0.3938, 0.044, 0.7454], ["O", "4e", 0.4418, 0.749, 0.2387]]}}, "notes_on_the_results": {"notes": ["Through its 6 O, Fe1 shares corners with 2 Fe (Fe–O–Fe 113 to 127°) and 6 P. Through its 5 O, Fe2 shares edges with 1 Fe and 1 P, and corners with 2 Fe (Fe–O–Fe 113 to 127°) and 3 P. Through its 4 O, P1 shares corners with 5 Fe. Through its 4 O, P2 shares an edge with 1 Fe, and corners with 4 Fe. That count leaves out K.", "The relaxed crystal is itself among the listed phases, one from the Materials Project, and the Materials Project or the COD lists a sample in its space group.", "Occupations of the d shells' natural orbitals, out of 1 for each spin, with U = 2.5 eV on Fe: Fe1, majority 1.00 × 2, 0.99 × 3 and minority 0.22, 0.21, 0.09 × 2, 0.08; Fe2, majority 1.00 × 2, 0.99 × 3 and minority 0.98, 0.12, 0.07, 0.06, 0.04.", "The electrons with a U may settle in several states, and this is the lowest that a search found in this cell.", "The band gap is direct, at Γ. The valence bands are as high at the zone-boundary point k = (0.5, 0, 0), to within 0.01 eV. Here k is in the reciprocal axes of the conventional cell."]}, "run_times": {"relaxation_and_ground_state": ["The learned potential PET-OMat, first guess at the structure, which DFT may not use (52 atoms): 10 s on 4 vCPUs (Intel Xeon).", "r²SCAN+U single point, 63 runs: from 11 s (52 atoms, 20 k-points, light settings) to 92 s (52 atoms, 72 k-points, spin-polarised) on 16 vCPUs (AMD EPYC), summing to 34 min.", "r²SCAN+U search for the lowest filling of the orbitals, 2 runs (52 atoms, 6 k-points, spin-polarised, light settings): 27 s to 3.1 min each on 16 vCPUs (AMD EPYC).", "r²SCAN+U relaxation, 3 runs (52 atoms, 20 k-points, spin-polarised): from 51 s to 77 s (both of those: 5 steps) on 16 vCPUs (AMD EPYC), summing to 3.0 min.", "r²SCAN+U single point with band energies, 2 runs (52 atoms, 72 k-points, spin-polarised): 1.7 min (bands at 25 k-points) and 2.4 min (bands at 96 k-points) on 16 vCPUs (AMD EPYC).", "Together these used 12 vCPU-hours."]}}